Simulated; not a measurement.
{"formula": "Ca5Ge3H", "space_group": "I4/mcm", "property": "relaxed structure and formation energy", "method": {"name": "r²SCAN", "program": "dft", "known_error": "On alloys and other crystals with few anions or none in our tests, it missed measured formation enthalpies by 0.05 eV per atom and volumes by 1.5% on average. Its competing phases and elements may have used one too. Put on one zero, their energies agreed within 0.13 meV per atom in nine of ten, but about one magnetic run in fifty ended in another state."}, "notes": ["A learned potential took the relaxation's first steps, and DFT finished it. No distortion of lower symmetry was looked for, except any that an order of spins or orbitals brings, so the crystal may be unstable against one.", "The hull is built from a list of measured and predicted phases of these elements, in the same method. Most of those were relaxed by a learned potential and then loosely by DFT, which in a few left the potential's cell as it was.", "The states at the Fermi level are averaged over about 0.1 eV.", "A label such as Ca1 counts that element's sites, in the structure's order.", "The formation energy is relative to fcc Ca, diamond Ge and H₂ molecules.", "Our list of phases has no other structure of this formula, so none was compared."], "caution": "Some of these results are doubtful; see the notes after them.", "structure": {"cell": {"a": 7.691, "c": 14.551}, "sites": [["Ca", "4c", 0, 0, 0], ["Ca", "16l", 0.1667, 0.6667, 0.1498], ["Ge", "4a", 0, 0, 0.25], ["Ge", "8h", 0.3839, 0.8839, 0], ["H", "4b", 0, 0.5, 0.25]], "relaxed_in": "r²SCAN", "before_relaxation": {"source": "a calculated one from the Materials Project", "space_group": "I4/mcm", "cell": {"a": 7.705, "c": 14.551}, "sites": [["Ca", "4c", 0, 0, 0], ["Ca", "16l", 0.1668, 0.6668, 0.1497], ["Ge", "4a", 0, 0, 0.25], ["Ge", "8h", 0.3837, 0.8837, 0], ["H", "4b", 0, 0.5, 0.25]]}}, "values": {"formation_energy_eV_per_atom": -0.74, "energy_above_hull_meV_per_atom": 0, "cohesive_energy_eV_per_atom": 3.45, "band_gap_eV": 0.0, "states_at_fermi_level_per_eV_per_atom": 0.45, "unenhanced_sommerfeld_coefficient_mJ_per_K2_per_mol_of_atoms": 1.07, "density_g_per_cm3": 3.24, "volume_Å3_per_atom": 23.91, "magnetic_order": "ferromagnetic", "kind_of_order_is_decided_in_this_method": true, "net_moment_μB_per_formula_unit": 0.92, "dimensions_of_bonding": 3, "is_polar": false, "nearest_neighbours_Å": {"Ca–H": 2.33, "Ge–Ge": 2.53, "Ca–Ge": 3.08}, "neighbours": {"Ca1": "6 Ge (4 at 3.08 and 2 at 3.64 Å) and 8 Ca at 3.60 Å", "Ca2": "1 H at 2.33 Å, 5 Ge (2 at 3.10, 1 at 3.21 and 2 at 3.22 Å) and 4 Ca (1 at 3.43, 2 at 3.60 and 1 at 3.63 Å)", "Ge1": "10 Ca (8 at 3.22 and 2 at 3.64 Å)", "Ge2": "1 Ge at 2.53 Å and 8 Ca (2 at 3.08, 4 at 3.10 and 2 at 3.21 Å)", "H": "4 Ca at 2.33 Å [HCa₄ tetrahedron, angles 102 to 113°]"}, "lowest_mixture_of_other_formulas": [{"formula": "Ca10Ge6H", "space_group": "I-42m", "share_of_atoms": 0.809, "formation_energy_eV_per_atom": -0.734, "structure_is_by_analogy": true}, {"formula": "CaGe", "space_group": "Cmcm", "share_of_atoms": 0.095, "formation_energy_eV_per_atom": -0.757, "structure_is_from": "the Materials Project"}, {"formula": "CaH2", "space_group": "Pnma", "share_of_atoms": 0.095, "formation_energy_eV_per_atom": -0.673, "structure_is_from": "the Materials Project"}], "energy_above_that_mixture_meV_per_atom": -9}, "notes_on_the_results": {"notes": ["The relaxed crystal is itself among the listed phases, one from the Materials Project, and the Materials Project or the COD lists a sample in its space group.", "DFT often gives a metal weak moments that the real one lacks, so this one's may not be real."]}, "run_times": {"relaxation_and_ground_state": ["r²SCAN single point, 3 runs (18 atoms): from 14 s (5×5×5 k-mesh, light settings) to 20 s (200 k-points) on 4 vCPUs (AMD EPYC), summing to 53 s.", "r²SCAN single point, 8 runs (spin-polarised): from 11 s to 45 s (both of those: 18 atoms, 5×5×5 k-mesh, light settings) on 16 vCPUs (AMD EPYC), summing to 3.0 min.", "r²SCAN relaxation, 2 runs (18 atoms, 5×5×5 k-mesh, 5 steps): 15 s and 24 s (spin-polarised) on 16 vCPUs (AMD EPYC).", "r²SCAN single point (18 atoms, 5×5×5 k-mesh, spin-polarised, light settings): 62 s on 16 vCPUs (AMD EPYC).", "r²SCAN single point with band energies, 2 runs (18 atoms, 200 k-points, spin-polarised): 24 s (bands at 21 k-points) and 60 s (bands at 70 k-points) on 16 vCPUs (AMD EPYC).", "Together these used 1.7 vCPU-hours."]}}